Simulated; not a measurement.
{"pair": "Mn–Zr", "atomic_numbers": [25, 40], "series": ["Short-range repulsion between Mn and another atom", "Short-range repulsion between Zr and another atom"], "about": "The energy of two neutral atoms as they're pushed together, over that of the separate atoms in the same method. It sets how an ion scatters and slows in plasma etching, sputtering and implantation. Each value is that of the lowest electronic state found with the nuclei at rest. A real collision can be too fast to stay in that state, and can eject electrons, and in a solid the neighbours change the last few eV.", "method": "All-electron calculations in PySCF, spin-unrestricted, with scalar relativity (spin-free X2C), Gaussian nuclei, density fitting and no spin–orbit coupling. The basis is Dyall's uncontracted all-electron triple-zeta one, to which we added even-tempered diffuse functions, and d and f functions in its gaps. It has no counterpoise correction. Of the functionals, r²SCAN is the main one, and only ωB97M-V has a term for dispersion.", "search": "At each distance r²SCAN searched the spins and the numbers of filled σ, π, δ and φ orbitals, in the like double-zeta basis, with real orbitals and the symmetry C2v. It moved one electron at a time, tried the neighbouring distances' configurations and orbitals, and tried opposite spins on the two atoms. The other methods ranked up to twelve of its configurations within 2 eV of its lowest, in that basis. Its own lowest few and each of theirs were then run in the triple-zeta basis, where each method gives its lowest. They all start from r²SCAN's orbitals, so they can miss a state that it puts higher or lacks, as where Hartree–Fock would part the two spins further, or slide into another of the same symmetry. No solution's stability was tested, so one may be a saddle point, and too high. For each free atom, up to eight within 2 eV were run in every method. A d-block atom was also run from every high-spin filling of its s and d orbitals, and of their hybrids. Under about 100 eV, Hartree–Fock then made a like search of its own for the pair, and gives the lower of its two results. MP2 and CCSD(T) weren't run on that search's states.", "correlated_methods": "CCSD(T) is unrestricted MP2 in the triple-zeta basis, plus the difference between CCSD(T) and MP2 in the double-zeta one, without its highest empty orbitals. For the pair it's the lowest over the configurations that are lowest in r²SCAN, ωB97M-V or MP2. A run with an amplitude over 0.6 has broken down, and isn't counted, for the pair or for an atom. CCSD(T) also needs the same Hartree–Fock determinant in both bases. So under 100 eV it isn't given where a jump in the difference between their MP2 correlation energies suggests otherwise, as at about 0.2% of points. MP2 and CCSD(T) correlate the outer 27 of the 65 electrons, and are given only at distances where a gap still lies between those and the rest. In MP2 tests of four heavy pairs that freeze shallow shells, that raised the repulsion by up to 4% at 20 to 110 eV, and by up to 16% at a few eV.", "formulas": "ZBL, Kr–C and Molière aren't calculations of this pair. They're the general screened Coulomb formulas that simulators of sputtering and implantation use, with the last two on Firsov's screening length, as in SDTrimSP's manual (Mutzke et al., report IPP 2019-02).", "numerical_checks": "A sample of 89 pairs was searched again, about twice as widely. Atoms with open d shells are the hardest to search, and there is one such atom in 39 of those pairs, and two in 14. Of the sample's 1845 distances, the second search was over 0.05 eV lower at 5 (at worst by 0.08 eV, for Mg–La at 2.2 Å, or 4% of its energy of 2.11 eV), and the first at 4 (at worst by 0.12 eV, for Br–Zr at 2 Å, or 7.1% of its energy of -1.67 eV). At 24 test geometries of 12 pairs, a much finer grid, exact integrals on the same density, and dropping fewer nearly dependent functions each moved r²SCAN's repulsion by at most 0.004 eV, and at most 0.7%.", "lab_check": "This sort of pair hasn't been checked against measurements, which we have only for pairs of noble gases. Pairs of noble gases missed our check against 26 curves of 14 pairs, which were fitted to the scattering of fast beams between 1954 and 1974, and mostly come from one review (Leonas, Sov. Phys. Usp. 15, 266 (1973)). At the middles of those curves, from 0.4 to 78 eV, r²SCAN's closest approach is off by a mean 5.4% (the mark was 5%, the signed mean is +3.7% and the worst 13%), CCSD(T)'s by 5.4% and the ZBL formula's by 9.7%. In its changes between pairs, of a mean 0.61 Å, r²SCAN is off by 21% (the mark was a third), with the right sign in 219 of the 222 over 0.1 Å.", "doubts": ["CCSD(T) puts the free Zr atom's configuration that is lowest in r²SCAN 0.7 eV over another. So the two methods' curves end in unlike atoms, and r²SCAN's last few eV are less sure, as are the formulas' errors against them.", "Some of these results are doubtful; see the notes after them."], "free_atoms_in_r²SCAN": {"Mn": {"spin": 5, "highest_filled_level_eV": -4.55}, "Zr": {"spin": 4, "highest_filled_level_eV": -3.19, "spin_in_other_methods": {"LDA": 2, "ωB97M-V": 2, "Hartree–Fock": 2, "MP2": 2, "CCSD(T)": 2}}}, "energies_eV": [{"distance_Å": 0.25, "r²SCAN": 10241.9, "LDA": 10218.3, "PBE0": 10236.0, "ωB97M-V": 10241.6, "Hartree–Fock": 10251.8, "ZBL": 10397.5, "Kr–C": 10234.5, "Molière": 10246.6}, {"distance_Å": 0.3, "r²SCAN": 6782.1, "LDA": 6762.4, "PBE0": 6778.2, "ωB97M-V": 6782.8, "Hartree–Fock": 6794.6, "ZBL": 6737.2, "Kr–C": 6677.2, "Molière": 6924.3}, {"distance_Å": 0.35, "r²SCAN": 4504.2, "LDA": 4489.3, "PBE0": 4501.3, "ωB97M-V": 4505.0, "Hartree–Fock": 4512.3, "MP2": 4508.6, "CCSD(T)": 4509.9, "ZBL": 4556.9, "Kr–C": 4536.7, "Molière": 4896.8}, {"distance_Å": 0.4, "r²SCAN": 3121.9, "LDA": 3109.5, "PBE0": 3120.0, "ωB97M-V": 3122.9, "Hartree–Fock": 3130.0, "MP2": 3125.4, "CCSD(T)": 3126.7, "ZBL": 3187.4, "Kr–C": 3179.3, "Molière": 3575.5}, {"distance_Å": 0.45, "r²SCAN": 2241.9, "LDA": 2230.7, "PBE0": 2240.7, "ωB97M-V": 2243.0, "Hartree–Fock": 2252.1, "MP2": 2244.1, "CCSD(T)": 2246.5, "ZBL": 2290.4, "Kr–C": 2284.2, "Molière": 2671.6}, {"distance_Å": 0.5, "r²SCAN": 1641.2, "LDA": 1630.8, "PBE0": 1639.8, "ωB97M-V": 1641.9, "Hartree–Fock": 1650.1, "MP2": 1643.1, "CCSD(T)": 1644.8, "ZBL": 1682.6, "Kr–C": 1675.2, "Molière": 2030.4}, {"distance_Å": 0.6, "r²SCAN": 923.6, "LDA": 915.7, "PBE0": 922.5, "ωB97M-V": 924.1, "Hartree–Fock": 930.4, "MP2": 924.6, "CCSD(T)": 926.2, "ZBL": 956.3, "Kr–C": 947.1, "Molière": 1215.8}, {"distance_Å": 0.7, "r²SCAN": 527.0, "LDA": 520.5, "PBE0": 526.8, "ωB97M-V": 528.2, "Hartree–Fock": 536.6, "MP2": 526.1, "CCSD(T)": 529.4, "ZBL": 572.7, "Kr–C": 564.0, "Molière": 752.3}, {"distance_Å": 0.8, "r²SCAN": 293.2, "LDA": 287.9, "PBE0": 293.0, "ωB97M-V": 294.2, "Hartree–Fock": 301.5, "MP2": 291.6, "CCSD(T)": 294.9, "ZBL": 356.5, "Kr–C": 349.2, "Molière": 476.1}, {"distance_Å": 0.9, "r²SCAN": 166.5, "LDA": 161.9, "PBE0": 166.5, "ωB97M-V": 167.5, "Hartree–Fock": 175.0, "MP2": 164.3, "CCSD(T)": 167.9, "ZBL": 228.7, "Kr–C": 222.6, "Molière": 306.3}, {"distance_Å": 1.0, "r²SCAN": 96.39, "LDA": 92.14, "PBE0": 96.53, "ωB97M-V": 97.45, "Hartree–Fock": 105.5, "MP2": 93.44, "CCSD(T)": 97.68, "ZBL": 150.4, "Kr–C": 145.2, "Molière": 199.6}, {"distance_Å": 1.1, "r²SCAN": 55.91, "LDA": 51.84, "PBE0": 56.22, "ωB97M-V": 57.09, "Hartree–Fock": 65.91, "MP2": 52.04, "CCSD(T)": 57.15, "ZBL": 101.0, "Kr–C": 96.29, "Molière": 131.3}, {"distance_Å": 1.2, "r²SCAN": 31.68, "LDA": 27.7, "PBE0": 32.15, "ωB97M-V": 33.01, "Hartree–Fock": 42.53, "MP2": 26.69, "CCSD(T)": 32.82, "ZBL": 69.08, "Kr–C": 64.72, "Molière": 87.17}, {"distance_Å": 1.3, "r²SCAN": 17.0, "LDA": 13.09, "PBE0": 17.65, "ωB97M-V": 18.5, "Hartree–Fock": 28.6, "MP2": 11.62, "CCSD(T)": 17.95, "ZBL": 48.05, "Kr–C": 43.96, "Molière": 58.26}, {"distance_Å": 1.4, "r²SCAN": 8.313, "LDA": 4.454, "PBE0": 9.131, "ωB97M-V": 9.989, "Hartree–Fock": 19.89, "MP2": 1.011, "CCSD(T)": 9.267, "ZBL": 33.94, "Kr–C": 30.11, "Molière": 39.17}, {"distance_Å": 1.5, "r²SCAN": 3.451, "LDA": -0.364, "PBE0": 4.433, "ωB97M-V": 5.289, "Hartree–Fock": 14.04, "MP2": -4.705, "CCSD(T)": 4.423, "ZBL": 24.31, "Kr–C": 20.76, "Molière": 26.47}, {"distance_Å": 1.6, "r²SCAN": 0.999, "LDA": -2.781, "PBE0": 2.117, "ωB97M-V": 2.987, "Hartree–Fock": 10.23, "MP2": -5.423, "CCSD(T)": 2.383, "ZBL": 17.64, "Kr–C": 14.39, "Molière": 17.97}, {"distance_Å": 1.8, "r²SCAN": -1.117, "LDA": -4.313, "PBE0": -0.168, "ωB97M-V": 0.788, "Hartree–Fock": 5.761, "MP2": 2.002, "CCSD(T)": 0.164, "ZBL": 9.62, "Kr–C": 7.013, "Molière": 8.372}, {"distance_Å": 2.0, "r²SCAN": -1.651, "LDA": -4.231, "PBE0": -0.879, "ωB97M-V": 0.107, "Hartree–Fock": 3.264, "MP2": 1.187, "CCSD(T)": -0.239, "ZBL": 5.455, "Kr–C": 3.465, "Molière": 3.95}], "closest_approach": {"about": "The turning point of a head-on collision with that energy in the centre-of-mass frame, by interpolating each method's energies.", "values": [{"energy_eV": 1, "distance_Å": {"r²SCAN": 1.6, "LDA": 1.464, "PBE0": 1.672, "ωB97M-V": 1.768, "CCSD(T)": 1.688, "ZBL": 2.666, "Kr–C": 2.36, "Molière": 2.373}, "formulas'_errors_in_%_of_r²SCAN's_distance": {"ZBL": 66.6, "Kr–C": 47.5, "Molière": 48.3}, "of_the_methods_but_Hartree–Fock": {"spread_in_%_of_r²SCAN's_distance": 19.0, "against_ZBL": "all stop the atoms closer together"}}, {"energy_eV": 3, "distance_Å": {"r²SCAN": 1.514, "LDA": 1.424, "PBE0": 1.555, "ωB97M-V": 1.599, "MP2": 1.376, "CCSD(T)": 1.565, "ZBL": 2.224, "Kr–C": 2.041, "Molière": 2.074}, "formulas'_errors_in_%_of_r²SCAN's_distance": {"ZBL": 46.9, "Kr–C": 34.8, "Molière": 37.0}, "of_the_methods_but_Hartree–Fock": {"spread_in_%_of_r²SCAN's_distance": 14.7, "against_ZBL": "all stop the atoms closer together"}}, {"energy_eV": 10, "distance_Å": {"r²SCAN": 1.376, "LDA": 1.33, "PBE0": 1.387, "ωB97M-V": 1.4, "Hartree–Fock": 1.608, "MP2": 1.313, "CCSD(T)": 1.389, "ZBL": 1.787, "Kr–C": 1.701, "Molière": 1.753}, "formulas'_errors_in_%_of_r²SCAN's_distance": {"ZBL": 29.9, "Kr–C": 23.6, "Molière": 27.4}, "of_the_methods_but_Hartree–Fock": {"spread_in_%_of_r²SCAN's_distance": 6.3, "against_ZBL": "all stop the atoms closer together"}}, {"energy_eV": 30, "distance_Å": {"r²SCAN": 1.209, "LDA": 1.188, "PBE0": 1.212, "ωB97M-V": 1.217, "Hartree–Fock": 1.287, "MP2": 1.184, "CCSD(T)": 1.215, "ZBL": 1.437, "Kr–C": 1.401, "Molière": 1.468}, "formulas'_errors_in_%_of_r²SCAN's_distance": {"ZBL": 18.8, "Kr–C": 15.9, "Molière": 21.4}, "of_the_methods_but_Hartree–Fock": {"spread_in_%_of_r²SCAN's_distance": 2.8, "against_ZBL": "all stop the atoms closer together"}}, {"energy_eV": 100, "distance_Å": {"r²SCAN": 0.993, "LDA": 0.986, "PBE0": 0.993, "ωB97M-V": 0.995, "Hartree–Fock": 1.011, "MP2": 0.988, "CCSD(T)": 0.996, "ZBL": 1.103, "Kr–C": 1.091, "Molière": 1.166}, "formulas'_errors_in_%_of_r²SCAN's_distance": {"ZBL": 11.0, "Kr–C": 9.8, "Molière": 17.4}, "of_the_methods_but_Hartree–Fock": {"spread_in_%_of_r²SCAN's_distance": 1.0, "against_ZBL": "all stop the atoms closer together"}}, {"energy_eV": 300, "distance_Å": {"r²SCAN": 0.796, "LDA": 0.793, "PBE0": 0.796, "ωB97M-V": 0.797, "Hartree–Fock": 0.801, "MP2": 0.795, "CCSD(T)": 0.797, "ZBL": 0.838, "Kr–C": 0.833, "Molière": 0.905}, "formulas'_errors_in_%_of_r²SCAN's_distance": {"ZBL": 5.3, "Kr–C": 4.7, "Molière": 13.7}, "of_the_methods_but_Hartree–Fock": {"spread_in_%_of_r²SCAN's_distance": 0.5, "against_ZBL": "all stop the atoms closer together"}}, {"energy_eV": 1000, "distance_Å": {"r²SCAN": 0.586, "LDA": 0.584, "PBE0": 0.586, "ωB97M-V": 0.586, "Hartree–Fock": 0.587, "MP2": 0.586, "CCSD(T)": 0.586, "ZBL": 0.592, "Kr–C": 0.59, "Molière": 0.64}, "formulas'_errors_in_%_of_r²SCAN's_distance": {"ZBL": 1.0, "Kr–C": 0.7, "Molière": 9.2}, "of_the_methods_but_Hartree–Fock": {"spread_in_%_of_r²SCAN's_distance": 0.3, "against_ZBL": "all stop the atoms closer together"}}, {"energy_eV": 3000, "distance_Å": {"r²SCAN": 0.4058, "LDA": 0.4052, "PBE0": 0.4057, "ωB97M-V": 0.4058, "Hartree–Fock": 0.4062, "MP2": 0.4059, "CCSD(T)": 0.406, "ZBL": 0.4089, "Kr–C": 0.4085, "Molière": 0.4297}, "formulas'_errors_in_%_of_r²SCAN's_distance": {"ZBL": 0.8, "Kr–C": 0.7, "Molière": 5.9}, "of_the_methods_but_Hartree–Fock": {"spread_in_%_of_r²SCAN's_distance": 0.2, "against_ZBL": "all stop the atoms closer together"}}]}, "momentum_transfer_cross_section": {"about": "The classical scattering integral of 1 − cos θ over the impact area, at that energy in the centre-of-mass frame, by our own quadrature. A calculated curve counts only where it's positive, so the pair's attraction is left out. The nuclear stopping is the energy that the moving atom loses to one at rest, integrated over the impact area, and so is that area times half its loss in a head-on collision. It's for the elements' mean masses, and leaves out electronic stopping.", "values": [{"energy_eV": 100, "area_Å²": {"r²SCAN": 3.53, "LDA": 3.48, "PBE0": 3.53, "ωB97M-V": 3.54, "CCSD(T)": 3.55, "ZBL": 4.49, "Kr–C": 4.37, "Molière": 4.92}, "formulas'_errors_in_%_of_r²SCAN's_area": {"ZBL": 26.9, "Kr–C": 23.6, "Molière": 39.3}, "nuclear_stopping": {"Mn on Zr": {"energy_in_the_laboratory_eV": 160, "eV_Å²": {"r²SCAN": 266.0, "ZBL": 337.0}}, "Zr on Mn": {"energy_in_the_laboratory_eV": 266, "eV_Å²": {"r²SCAN": 441.0, "ZBL": 560.0}}}}, {"energy_eV": 300, "area_Å²": {"r²SCAN": 2.32, "LDA": 2.31, "PBE0": 2.32, "ωB97M-V": 2.32, "CCSD(T)": 2.33, "ZBL": 2.67, "Kr–C": 2.63, "Molière": 3.07}, "formulas'_errors_in_%_of_r²SCAN's_area": {"ZBL": 14.7, "Kr–C": 13.3, "Molière": 32.2}, "nuclear_stopping": {"Mn on Zr": {"energy_in_the_laboratory_eV": 481, "eV_Å²": {"r²SCAN": 524.0, "ZBL": 601.0}}, "Zr on Mn": {"energy_in_the_laboratory_eV": 798, "eV_Å²": {"r²SCAN": 871.0, "ZBL": 998.0}}}}, {"energy_eV": 1000, "area_Å²": {"r²SCAN": 1.34, "LDA": 1.33, "PBE0": 1.33, "ωB97M-V": 1.34, "CCSD(T)": 1.34, "ZBL": 1.38, "Kr–C": 1.38, "Molière": 1.63}, "formulas'_errors_in_%_of_r²SCAN's_area": {"ZBL": 3.7, "Kr–C": 2.9, "Molière": 22.1}, "nuclear_stopping": {"Mn on Zr": {"energy_in_the_laboratory_eV": 1602, "eV_Å²": {"r²SCAN": 1000.0, "ZBL": 1040.0}}, "Zr on Mn": {"energy_in_the_laboratory_eV": 2660, "eV_Å²": {"r²SCAN": 1670.0, "ZBL": 1730.0}}}}, {"energy_eV": 3000, "area_Å²": {"r²SCAN": 0.686, "LDA": 0.683, "PBE0": 0.685, "ωB97M-V": 0.686, "CCSD(T)": 0.686, "ZBL": 0.692, "Kr–C": 0.691, "Molière": 0.793}, "formulas'_errors_in_%_of_r²SCAN's_area": {"ZBL": 1.0, "Kr–C": 0.7, "Molière": 15.6}, "nuclear_stopping": {"Mn on Zr": {"energy_in_the_laboratory_eV": 4807, "eV_Å²": {"r²SCAN": 1550.0, "ZBL": 1560.0}}, "Zr on Mn": {"energy_in_the_laboratory_eV": 7981, "eV_Å²": {"r²SCAN": 2570.0, "ZBL": 2590.0}}}}]}, "electronic_states": {"about": "In r²SCAN. The screening is the energy as a share of the bare nuclei's repulsion. The spin is the excess of electrons with one spin over those with the other, or 2S. Where S² is well over S(S + 1), the determinant mixes several spin states, and its spin needn't be the true ground state's. Other methods' spins are given where their lowest configuration's differs. A dipole is positive if the second atom's end is. The next configuration's energy is over the lowest's, and is given only where one that was run lies within 1 eV. It has to differ in its numbers of σ, π, δ or φ electrons, or of doubly filled orbitals.", "values": [{"distance_Å": 0.25, "screening": 0.178, "electrons": "26 σ, 27 π, 12 δ", "spin": 1, "S²": 0.76, "highest_filled_level_eV": -4.16, "dipole_D": 5.28, "starts_tried": 8}, {"distance_Å": 0.3, "screening": 0.141, "electrons": "27 σ, 26 π, 12 δ", "spin": 3, "S²": 3.76, "highest_filled_level_eV": -5.16, "dipole_D": 2.66, "spin_in_other_methods": {"LDA": 1, "ωB97M-V": 1}, "next_configuration_eV": 0.23, "starts_tried": 17}, {"distance_Å": 0.35, "screening": 0.109, "electrons": "27 σ, 26 π, 12 δ", "spin": 3, "S²": 3.76, "highest_filled_level_eV": -5.55, "dipole_D": 2.49, "starts_tried": 19}, {"distance_Å": 0.4, "screening": 0.0867, "electrons": "27 σ, 26 π, 12 δ", "spin": 3, "S²": 3.76, "highest_filled_level_eV": -4.7, "dipole_D": 1.9, "next_configuration_eV": 0.8, "starts_tried": 25}, {"distance_Å": 0.45, "screening": 0.0701, "electrons": "27 σ, 28 π, 10 δ", "spin": 3, "S²": 3.76, "highest_filled_level_eV": -4.83, "dipole_D": 0.3, "next_configuration_eV": 0.99, "starts_tried": 19}, {"distance_Å": 0.5, "screening": 0.057, "electrons": "28 σ, 28 π, 9 δ", "spin": 1, "S²": 0.85, "highest_filled_level_eV": -3.94, "dipole_D": -1.05, "next_configuration_eV": 0.57, "starts_tried": 18}, {"distance_Å": 0.6, "screening": 0.0385, "electrons": "29 σ, 28 π, 8 δ", "spin": 1, "S²": 0.76, "highest_filled_level_eV": -2.83, "dipole_D": 0.68, "next_configuration_eV": 0.15, "starts_tried": 21}, {"distance_Å": 0.7, "screening": 0.0256, "electrons": "29 σ, 28 π, 8 δ", "spin": 1, "S²": 0.76, "highest_filled_level_eV": -2.91, "dipole_D": -0.1, "starts_tried": 12}, {"distance_Å": 0.8, "screening": 0.0163, "electrons": "29 σ, 28 π, 8 δ", "spin": 1, "S²": 0.76, "highest_filled_level_eV": -3.08, "dipole_D": -0.35, "starts_tried": 6}, {"distance_Å": 0.9, "screening": 0.0104, "electrons": "29 σ, 28 π, 8 δ", "spin": 1, "S²": 0.75, "highest_filled_level_eV": -3.0, "dipole_D": 0.3, "starts_tried": 6}, {"distance_Å": 1.0, "screening": 0.00669, "electrons": "29 σ, 28 π, 8 δ", "spin": 1, "S²": 0.75, "highest_filled_level_eV": -2.96, "dipole_D": 0.82, "starts_tried": 6}, {"distance_Å": 1.1, "screening": 0.00427, "electrons": "29 σ, 28 π, 8 δ", "spin": 1, "S²": 0.75, "highest_filled_level_eV": -2.96, "dipole_D": 1.2, "starts_tried": 6}, {"distance_Å": 1.2, "screening": 0.00264, "electrons": "29 σ, 28 π, 8 δ", "spin": 1, "S²": 0.75, "highest_filled_level_eV": -3.0, "dipole_D": 1.46, "starts_tried": 27}, {"distance_Å": 1.3, "screening": 0.00153, "electrons": "29 σ, 28 π, 8 δ", "spin": 1, "S²": 0.75, "highest_filled_level_eV": -3.1, "dipole_D": 1.56, "starts_tried": 31}, {"distance_Å": 1.4, "screening": 0.000808, "electrons": "29 σ, 28 π, 8 δ", "spin": 1, "S²": 0.75, "highest_filled_level_eV": -3.24, "dipole_D": 1.57, "starts_tried": 32}, {"distance_Å": 1.5, "screening": 0.000359, "electrons": "29 σ, 28 π, 8 δ", "spin": 1, "S²": 0.75, "highest_filled_level_eV": -3.43, "dipole_D": 1.55, "next_configuration_eV": 0.91, "starts_tried": 32}, {"distance_Å": 1.6, "screening": 0.000111, "electrons": "29 σ, 28 π, 8 δ", "spin": 1, "S²": 0.76, "highest_filled_level_eV": -3.28, "dipole_D": 1.59, "next_configuration_eV": 0.25, "starts_tried": 41}, {"distance_Å": 1.8, "screening": -0.00014, "electrons": "30 σ, 28 π, 7 δ", "spin": 1, "S²": 1.65, "highest_filled_level_eV": -3.85, "dipole_D": 1.12, "next_configuration_eV": 0.75, "starts_tried": 32}, {"distance_Å": 2.0, "screening": -0.000229, "electrons": "30 σ, 28 π, 7 δ", "spin": 1, "S²": 2.65, "highest_filled_level_eV": -3.41, "dipole_D": 1.57, "next_configuration_eV": 0.77, "starts_tried": 40}]}, "convergence_with_the_basis": [{"distance_Å": 0.4, "r²SCAN_eV": {"double_zeta": 3154.2, "triple_zeta": 3121.9, "quadruple_zeta": 3117.8}, "triple_over_quadruple_in_%": 0.1}, {"distance_Å": 0.8, "r²SCAN_eV": {"double_zeta": 296.4, "triple_zeta": 293.2, "quadruple_zeta": 292.5}, "triple_over_quadruple_in_%": 0.2}, {"distance_Å": 1.2, "r²SCAN_eV": {"double_zeta": 32.08, "triple_zeta": 31.68, "quadruple_zeta": 31.5}, "triple_over_quadruple_in_%": 0.6}, {"distance_Å": 1.5, "r²SCAN_eV": {"double_zeta": 3.489, "triple_zeta": 3.451, "quadruple_zeta": 3.376}, "triple_over_quadruple_in_%": 2.2}], "against_VASP": {"about": "How close VASP's PAW files can come. These are other runs than those above: r²SCAN without spin and with Fermi smearing of 0.3 eV, for the pair and its atoms, so that both codes treat spin and occupations alike. The values are free energies. VASP had its PBE-made files, a cubic box of 11 Å and the stated cutoff. Its error is against PySCF with all electrons, and includes those of its frozen cores, its overlapping spheres, its cutoff and its box, and that of PySCF's basis. The box's reached 3.5% in tests with Cs, at 3 eV. VASP's error is given as a percentage only where the all-electron repulsion is over 3 eV. A null is a run that didn't converge or finish, as VASP's may not where its spheres overlap far.", "values": [{"distance_Å": 0.9, "all_electrons_eV": 161.1, "VASP_eV": {"Mn and Zr_sv at 400 eV": 96.37, "Mn_pv and Zr_sv at 400 eV": 137.8, "Mn_sv_GW and Zr_sv_GW at 900 eV": 187.6}, "error_in_%": {"Mn and Zr_sv at 400 eV": -40.2, "Mn_pv and Zr_sv at 400 eV": -14.4, "Mn_sv_GW and Zr_sv_GW at 900 eV": 16.5}}, {"distance_Å": 1.0, "all_electrons_eV": 90.91, "VASP_eV": {"Mn and Zr_sv at 400 eV": 53.1, "Mn_pv and Zr_sv at 400 eV": 79.65, "Mn_sv_GW and Zr_sv_GW at 900 eV": 103.3}, "error_in_%": {"Mn and Zr_sv at 400 eV": -41.6, "Mn_pv and Zr_sv at 400 eV": -12.4, "Mn_sv_GW and Zr_sv_GW at 900 eV": 13.6}}, {"distance_Å": 1.1, "all_electrons_eV": 50.42, "VASP_eV": {"Mn and Zr_sv at 400 eV": 30.22, "Mn_pv and Zr_sv at 400 eV": 47.3, "Mn_sv_GW and Zr_sv_GW at 900 eV": 55.1}, "error_in_%": {"Mn and Zr_sv at 400 eV": -40.1, "Mn_pv and Zr_sv at 400 eV": -6.2, "Mn_sv_GW and Zr_sv_GW at 900 eV": 9.3}}, {"distance_Å": 1.2, "all_electrons_eV": 26.19, "VASP_eV": {"Mn and Zr_sv at 400 eV": 17.64, "Mn_pv and Zr_sv at 400 eV": 26.39, "Mn_sv_GW and Zr_sv_GW at 900 eV": 27.72}, "error_in_%": {"Mn and Zr_sv at 400 eV": -32.6, "Mn_pv and Zr_sv at 400 eV": 0.8, "Mn_sv_GW and Zr_sv_GW at 900 eV": 5.9}}, {"distance_Å": 1.3, "all_electrons_eV": 11.52, "VASP_eV": {"Mn and Zr_sv at 400 eV": 9.119, "Mn_pv and Zr_sv at 400 eV": 12.71, "Mn_sv_GW and Zr_sv_GW at 900 eV": 11.91}, "error_in_%": {"Mn and Zr_sv at 400 eV": -20.8, "Mn_pv and Zr_sv at 400 eV": 10.3, "Mn_sv_GW and Zr_sv_GW at 900 eV": 3.4}}, {"distance_Å": 1.4, "all_electrons_eV": 2.825, "VASP_eV": {"Mn and Zr_sv at 400 eV": 2.895, "Mn_pv and Zr_sv at 400 eV": 4.3, "Mn_sv_GW and Zr_sv_GW at 900 eV": 2.843}}, {"distance_Å": 1.5, "all_electrons_eV": -2.074, "VASP_eV": {"Mn and Zr_sv at 400 eV": -1.291, "Mn_pv and Zr_sv at 400 eV": -0.641, "Mn_sv_GW and Zr_sv_GW at 900 eV": -2.13}}, {"distance_Å": 1.6, "all_electrons_eV": -4.648, "VASP_eV": {"Mn and Zr_sv at 400 eV": -3.857, "Mn_pv and Zr_sv at 400 eV": -3.474, "Mn_sv_GW and Zr_sv_GW at 900 eV": -4.692}}, {"distance_Å": 1.8, "all_electrons_eV": -6.334, "VASP_eV": {"Mn and Zr_sv at 400 eV": -5.99, "Mn_pv and Zr_sv at 400 eV": -5.844, "Mn_sv_GW and Zr_sv_GW at 900 eV": -6.346}}, {"distance_Å": 2.0, "all_electrons_eV": -6.128, "VASP_eV": {"Mn and Zr_sv at 400 eV": -6.048, "Mn_pv and Zr_sv at 400 eV": -5.994, "Mn_sv_GW and Zr_sv_GW at 900 eV": -6.128}}, {"distance_Å": 2.2, "all_electrons_eV": -5.273, "VASP_eV": {"Mn and Zr_sv at 400 eV": -5.258, "Mn_pv and Zr_sv at 400 eV": -5.222, "Mn_sv_GW and Zr_sv_GW at 900 eV": -5.266}}]}, "notes_on_the_results": {"doubts": ["At 1.3, 1.4, 1.5, 1.6, 1.8 Å a coupled-cluster amplitude is over 0.25, so one determinant describes the pair poorly, and MP2 and CCSD(T) are less sure there.", "At 1.2, 1.3, 1.4, 1.5, 1.6, 1.8 Å MP2 is over 1.5 eV and over 10% from CCSD(T), so its second order isn't enough there."]}, "run_times": ["a free atom's levels in PySCF, in r²SCAN and then Hartree–Fock, to choose its frozen core, 2 runs (1 atoms): 7 s each on 16 vCPUs (AMD EPYC).", "all-electron runs of a free atom in PySCF: a search of its configurations in r²SCAN, and then LDA, PBE0, ωB97M-V, Hartree–Fock, MP2 and CCSD(T), 2 runs (1 atoms): 37 to 171 s each on 16 vCPUs (AMD EPYC, Intel Xeon).", "all-electron runs of the pair at each distance in PySCF: a search of its configurations in r²SCAN, and then LDA, PBE0, ωB97M-V, Hartree–Fock, MP2 and CCSD(T) (2 atoms): 15,350 s on 32 vCPUs (Intel Xeon).", "a search of the pair's configurations, in all-electron Hartree–Fock in PySCF (2 atoms): 2,318 s on 16 vCPUs (Intel Xeon).", "all-electron runs of a free atom in PySCF, from each high-spin filling of its s and d orbitals: r²SCAN, LDA, PBE0, ωB97M-V, Hartree–Fock, MP2 and CCSD(T), 2 runs (1 atoms): 79 to 260 s each on 16 vCPUs (AMD EPYC, Intel Xeon).", "all-electron r²SCAN single points without spin in PySCF, of the pair and its atoms (2 atoms): 214 s on 16 vCPUs (AMD EPYC)."]}